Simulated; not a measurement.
{"formula": "V7Te12", "space_group": "C2/m", "property": "relaxed structure and formation energy", "method": {"name": "r²SCAN+rVV10", "program": "dft", "known_error": "On layered crystals in our tests, it missed measured formation enthalpies by 0.08 eV per atom and volumes by 1.9% on average. Its competing phases and elements may have used any of our builds. Put on one zero, their energies agreed within 0.13 meV per atom in nine of ten, but about one magnetic run in fifty ended in another state."}, "notes": ["A learned potential took the relaxation's first steps, and DFT finished it. No distortion of lower symmetry was looked for, except any that an order of spins or orbitals brings, so the crystal may be unstable against one.", "The values with spin–orbit coupling rest on a further run, with no atom moved and the spins started along c. All the others leave it out.", "The hull is built from a list of measured and predicted phases of these elements, in the same method. Most of those were relaxed by a learned potential and then loosely by DFT, which in a few left the potential's cell as it was.", "In our tests the cohesive energies of 22 transition metals missed by 0.4 eV per atom on average, and a compound carries its elements' errors in proportion.", "The states at the Fermi level are averaged over about 0.1 eV.", "A label such as V1 counts that element's sites, in the structure's order.", "The formation energy is relative to bcc V and trigonal Te.", "Our list of phases has no other structure of this formula, so none was compared.", "r²SCAN+rVV10 can give a metal moments that are too large, or that the real one lacks, and can choose the wrong order.", "r²SCAN's large moments on V made several metals' volumes over 5% too large in our tests."], "structure": {"cell": {"a": 6.421, "b": 11.189, "c": 13.471, "beta": 99.21}, "sites": [["V", "2a", 0, 0, 0], ["V", "4i", 0.0785, 0, 0.2471], ["V", "8j", 0.0811, 0.3373, 0.249], ["Te", "4i", 0.2063, 0, 0.6233], ["Te", "4i", 0.2985, 0, 0.8798], ["Te", "8j", 0.2035, 0.1695, 0.1227], ["Te", "8j", 0.2139, 0.3338, 0.6251]], "relaxed_in": "r²SCAN+rVV10", "before_relaxation": {"source": "a guess, made by putting other elements into a known structure and scaling its cell", "space_group": "C2/m", "cell": {"a": 6.261, "b": 10.845, "c": 13.918, "beta": 98.62}, "sites": [["V", "2a", 0, 0, 0], ["V", "4i", 0.0837, 0, 0.2499], ["V", "8j", 0.0831, 0.3332, 0.2477], ["Te", "4i", 0.2114, 0, 0.6297], ["Te", "4i", 0.2915, 0, 0.878], ["Te", "8j", 0.2075, 0.1662, 0.1219], ["Te", "8j", 0.2085, 0.3324, 0.6297]]}}, "values": {"formation_energy_eV_per_atom": -0.429, "energy_above_hull_meV_per_atom": 135, "cohesive_energy_eV_per_atom": 3.83, "band_gap_eV": 0.0, "states_at_fermi_level_per_eV_per_atom": 0.25, "unenhanced_sommerfeld_coefficient_mJ_per_K2_per_mol_of_atoms": 0.59, "density_g_per_cm3": 6.56, "volume_Å3_per_atom": 25.14, "magnetic_order": "antiferromagnetic", "kind_of_order_is_decided_in_this_method": true, "net_moment_μB_per_formula_unit": 0.0, "formation_energy_with_spin_orbit_eV_per_atom": -0.424, "band_gap_with_spin_orbit_eV": 0.0, "states_at_fermi_level_with_spin_orbit_per_eV_per_atom": 0.26, "dimensions_of_bonding": 2, "is_polar": false, "nearest_neighbours_Å": {"V–Te": 2.7}, "neighbours": {"V1": "6 Te (2 at 2.70 and 4 at 2.71 Å) and 2 V at 3.29 Å [VTe₆ octahedron]", "V2": "6 Te (1 at 2.72 and 5 at 2.73 Å) and 1 V at 3.29 Å [VTe₆ trigonal prism]", "V3": "6 Te at 2.71 to 2.75 Å [VTe₆ trigonal prism]", "Te1 and Te4": "3 V at 2.72 to 2.75 Å", "Te2 and Te3": "4 V at 2.70 to 2.73 Å"}, "lowest_mixture_of_other_formulas": [{"formula": "VTe2", "space_group": "Pa-3", "share_of_atoms": 0.632, "formation_energy_eV_per_atom": -0.547, "structure_is_by_analogy": true}, {"formula": "V3Te4", "space_group": "C2/m", "share_of_atoms": 0.368, "formation_energy_eV_per_atom": -0.595, "structure_is_from": "the Materials Project"}], "energy_above_that_mixture_meV_per_atom": 135}, "notes_on_the_results": {"notes": ["Through its 6 Te, V1 shares faces with 2 V, and corners with 12 V (V–Te–V 131 to 135°). Through its 6 Te, V2 shares a face with 1 V, and edges with 6 V. Through its 6 Te, V3 shares edges with 6 V, and corners with 3 V (V–Te–V 131 to 135°).", "The strongest bonds, judged by their lengths, form layers, and the shortest contact between those is Te–Te at 3.90 Å.", "It has no gap, as the valence and conduction bands overlap, by at least 0.30 eV.", "With spin–orbit coupling it has no gap, as the valence and conduction bands overlap by at least 0.29 eV. Without it there is none, as they overlap by at least 0.30 eV. The two overlaps come from different k-points, so a change in them needn't all be the coupling's."]}, "run_times": {"relaxation_and_ground_state": ["The learned potential PET-OMat, first guess at the structure, which DFT may not use (19 atoms): 10 s on 4 vCPUs (AMD EPYC).", "r²SCAN+rVV10 single point, 42 runs: from 12 s (19 atoms, 108 k-points, light settings) to 4.1 min (19 atoms, 108 k-points, spin-polarised, light settings) on 16 vCPUs (AMD EPYC), summing to 49 min.", "r²SCAN+rVV10 relaxation (19 atoms, 108 k-points, spin-polarised, 12 steps): 12 min on 16 vCPUs (AMD EPYC).", "r²SCAN+rVV10 relaxation, 6 runs (spin-polarised): from 70 s (19 atoms, 192 k-points, 3 steps) to 2.0 min (38 atoms, 54 k-points, 7 steps) on 16 vCPUs (AMD EPYC), summing to 10 min.", "r²SCAN+rVV10 single point with band energies, 3 runs (38 atoms, 120 k-points, spin-polarised): from 89 s (bands at 8 k-points) to 4.3 min (bands at 107 k-points) on 16 vCPUs (AMD EPYC), summing to 7.8 min.", "r²SCAN+rVV10 single point with density of states (38 atoms, 24 k-points, 192-point k-mesh for the density of states, spin-polarised): 81 s on 16 vCPUs (AMD EPYC).", "r²SCAN+rVV10+SOC single point with density of states (38 atoms, 24 k-points, 192-point k-mesh for the density of states): 6.3 min on 16 vCPUs (AMD EPYC).", "r²SCAN+rVV10+SOC single point with band energies (38 atoms, 24 k-points, bands at 11 k-points): 3.8 min on 16 vCPUs (AMD EPYC).", "Together these used 24 vCPU-hours."]}}